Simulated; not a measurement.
{"formula": "Mg2AgGa", "space_group": "P4/mmm", "property": "optical response and colour of a metal", "method": {"name": "r²SCAN", "program": "dft", "known_error": "In our tests on 21 metals, its reflectance near 633 nm missed the measured one by 4 percentage points in the median, but by 19 to 28 in copper, TiN and AuAl₂, and in an earlier test by 38 in VN."}, "notes": ["The spectrum is that of independent particles, without local fields or spin–orbit coupling. The free electrons' damping isn't calculated, but taken as 0.1 eV. The transitions between bands are smeared by 0.1 eV, and their lifetimes, which would smooth peaks and dips, are left out.", "A reflectance is a flat surface's at normal incidence, and the colour is that of its mirror reflection in daylight. They and ε are means over polarisations. The film is free-standing and has that mean ε, and the sunlight is AM1.5G. The sphere is far smaller than the wavelength, and a value for a range is a mean over photon energy. The dip is the lowest clear local minimum from 390 to 750 nm, and its place is only rough.", "r²SCAN puts the filled d bands of Ag too high, so any transitions from them begin too low, in a true metal by some tenths of an eV.", "The lowest plasmon is taken as the first energy at which ε₁ rises through zero with an ε₂ under 2, or under 5 if that zero is sharp. The strongest peak of energy loss can lie far higher. Over 8 eV ε₁ often grazes zero, so the plasmon can be many eV wide, and another zero could have counted. Its energy hasn't been tested against measurement."], "structure": {"cell": {"a": 4.71, "c": 3.288}, "sites": [["Mg", "2e", 0, 0.5, 0.5], ["Ag", "1a", 0, 0, 0], ["Ga", "1c", 0.5, 0.5, 0]], "relaxed_in": "r²SCAN", "starting_structure": "a calculated one from the Alexandria database"}, "values": {"unscreened_plasma_energy_of_free_electrons_eV": 8.22, "polarisation_of_plasmon_and_onset": "none, as they are those of the mean ε", "lowest_plasmon_eV": 11.6, "interband_onset_eV": null, "reflectance_percent": {"450 nm": 66, "550 nm": 82, "633 nm": 85, "650 nm": 85}, "permittivity_at_633_nm": {"ε1": -26, "ε2": 12}, "dip_in_reflectance": {"wavelength_nm": 460, "reflectance_percent": 66}, "interband_ε2": {"0.5 eV": 64, "0.75 eV": 81, "1 eV": 44, "1.25 eV": 22, "1.5 eV": 20, "2 eV": 10, "3 eV": 11, "5 eV": 2.1}, "plasmonic_quality_−ε1/ε2_at_633_nm": 2.1, "colour_CIELAB": {"L*": 92, "a*": 0, "b*": 11, "C*": 11}, "sunlight_absorbed_by_an_opaque_piece_percent": 17, "daylight_through_a_10_nm_film_percent": 28, "width_of_hyperbolic_range_eV": 0.0, "absorption_of_a_small_sphere_in_water_um2_per_um3": {"400 to 700 nm": 13, "700 to 1350 nm": 1.7}, "mean_interband_ε2_from_800_to_2500_nm": 47}, "ground_state": {"method": "r²SCAN", "program": "dft", "energy_above_hull_meV_per_atom": 29, "magnetic_order": "none"}, "notes_on_the_results": {"notes": ["The free electrons' plasma energy is 8.22 eV (8.2 across c and 8.3 along c). With the transitions between bands, the lowest plasmon lies at 11.60 eV, where the mean ε₁ rises through zero and ε₂, with the free electrons' part, is 0.59.", "Up to 8 eV, the mean ε₂ of the transitions between bands has local peaks of 92 at 0.7 eV and 12 at 2.9 eV. It is already over 1 at 0.3 eV, the lowest energy that is looked at, so no onset is given. A clear window, in which it stays under 1 just above the plasmon, is looked for only where the plasmon lies under 5 eV.", "At 633 nm, depending on the polarisation, it reflects 84% across c and 87% along c, a contrast of 3 points.", "The absorption of a small sphere of it in water has no strong, clear peak between 0.5 and 5 eV, but rises to 182 μm² per μm³ by 5 eV. The sphere's plasmon needs ε₁ near −3.5 and a small ε₂."]}, "run_times": {"this_property": ["r²SCAN single point with independent-particle optics (4 atoms, 784 k-points, 392-point k-mesh for the optics, 51 bands, k·p interpolation between the k-points): 26 s on 4 vCPUs (AMD EPYC)."]}}